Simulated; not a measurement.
{"step": "I2* → 2 I*", "covered_by": "F*, 28 in the cell, or 17.7 a nm²", "face": "MnP-type RhSi(011)", "about": "Part of a network of reactions for the thermal atomic layer deposition of RhSi on itself. The slab was cut from the crystal at rev-vdW-DF2's lattice (a = 5.570, b = 3.107, c = 6.393 Å), and is 7.0 Å thick, with its lowest 50% of atoms held and Si outermost. In rev-vdW-DF2 it had the lowest surface energy of 38 endings of 9 low-index faces that aren't polar, each in its smallest cell, at chemical potentials midway between those of the film's equilibria with its two neighbouring solids. In rev-vdW-DF2's tests of this slab with Cl, CO and an adatom, a finer k-mesh than the energies' moved an energy of adsorption by up to 0.02 eV (1.2%), and more held layers by 0.05 eV (3.8%), where the percentages are of those energies' mean size. The film is taken to be this form of the crystal, though it may grow in another, or be amorphous.", "method": "Plane-wave PAW DFT in our DFT code. rev-vdW-DF2 made the structures and vibrations, from starts that learned potentials proposed, and r²SCAN+rVV10, optB88-vdW and RPBE are single points on those structures. optB88-vdW is close kin to rev-vdW-DF2, so their agreement shows little. RPBE has no dispersion, so it binds large fragments too weakly, to the slab and to each other. A star marks what is adsorbed. Energies are electronic, with no zero-point energy unless they say so. PET-MAD ran with D3 dispersion. The slab is Rh48Si48, with its lowest 48 atoms held, in a cell of 1.58 nm² by 27.5 Å, with a dipole correction. Its k-mesh is 2×2 shifted for structures and 2×2 shifted for energies, which are extrapolated from a Gaussian smearing of 0.2 eV. Each energy had a search for lower electronic states. rev-vdW-DF2's also tested for a magnet, and the other methods have spin only where it found one. In a bond or a structure the slab's atoms are marked (s) and the layer's (l), and z is from the slab's highest atom under the layer alone. Atoms count as bonded within 1.22 times the sum of their covalent radii plus 0.1 Å, and hollows of different stacking aren't told apart. Wavenumbers are with the slab held still, so by the reduced mass the stretch of a bond to one of its atoms is too low, by up to about half where that atom is much the lighter. The layer is held still too, so the stretch of a heavy atom's bond to one of its light atoms can be several times too low. The layer's copies are spectators, and whatever the equation names is added to them. Every structure has that same count, which stay whole on the slab but are arranged anew, and its energy is taken against the layer alone, as its own search arranged it, which needn't be the lowest way. What is added can squeeze the spectators into the rest of a small cell, which can cost more than on a wide face at this coverage. Only a metal atom that is added, bare or in a complex, may bond to spectators, and not if one of its ligands is their like. Any other bond to one counts as another species, and so as another step. Whether such a layer would form, or last at a process's temperature, isn't tested here. Each reactant and product is at its lowest found, in a cell of its own with the whole layer.", "the_layer_alone_in_rev-vdW-DF2": {"copies_by_their_bonds": {"F to 1 Si": 18, "F to 1 Rh and 1 Si": 10}, "it_rebuilds_the_face": "It moves atoms of the slab by up to about 1.6 Å."}, "search": "The learned potential PET-MAD began 18 scans and 40 guesses with the bonds half made, tried tops in 64 further arrangements of the spectators, and refined the lowest. Another search began from a low pose of I2* that DFT had relaxed. DFT tried only the lowest few paths, and a lower one may exist. Moves between sites, of the spectators too, are taken to be faster than the step.", "known_errors": ["Against 15 barriers of small molecules on Ru, Rh, Ir and NiAl, derived from measurements (three are those of functionals that match molecular beams, one of them RPBE), the mean absolute error was 0.41 eV (46% of the mean size) in rev-vdW-DF2, 0.50 (55%) in r²SCAN+rVV10, 0.35 (39%) in optB88-vdW and 0.16 (18%) in RPBE. On average rev-vdW-DF2 put the 7 from the gas 0.56 eV (77%) too low, the 5 splittings on the surface 0.29 eV (31%) too low and the 3 recombinations 0.28 eV (22%) too high. In rev-vdW-DF2, 29 differences between them of over 0.2 eV (0.87 on average) were 58% off, and 86% had the right sign. So rev-vdW-DF2 missed our pass mark (0.2 eV and 25%, with differences under 50% off and 85% right in sign). RPBE met it. Trends between faces are barely tested. No measured case had a halogen, a precursor or a large ligand, or was on Mo or a silicide.", "That check is of clean faces. Among spectators only two values were checked, water's binding among O on Ru and CO's barrier to burning among O on Rh (with 0.44 of a layer, against the measured 0.5), and the mean absolute error was 0.18 eV (20% of the mean size) in rev-vdW-DF2, 0.33 (37%) in r²SCAN+rVV10, 0.18 (21%) in optB88-vdW and 0.27 (30%) in RPBE. These are too few for a pass.", "A lower arrangement may exist. A fragment that is no step's reactant has seldom had such a start.", "Of 161 random states and tops on covered faces, a search twice as long from another seed found one lower by over 0.1 eV for 29 (18%), by 1.12 eV at most, and only a higher one for 25. It found one for 1 of the 2 that had none.", "In 14 random cases with no spin in the narrower cells, VASP's r²SCAN+rVV10 gave the saddles' heights over their two ends within 0.008 eV of this program's on average (1.0% of their mean size), and 0.04 eV at worst."], "outcome": "On the lowest proposed path DFT couldn't converge this step's saddle, so the barrier is only an estimate, which may be too high or too low. The top is no stationary point: DFT relaxed it with its reacting coordinates held where PET-MAD's path was highest, and with springs on any other bond within the adsorbate that was about to part. ", "in_rev-vdW-DF2": {"apart": {}, "at_the_top": {"bonds_to_the_slab_Å": {"I2–Rh(s)": [2.6, 2.76], "I2–Si(s)": [3.03]}, "bader_charge_e": 0.09, "bader_charges_e": {"I1": 0.06, "I2": 0.03}, "work_function_eV": {"the_layer_alone": 6.95, "with_it": 6.86}, "moment_of_the_cell_μB": 1.03, "wavenumbers_cm-1": "5i 19 28 93 99 137", "to_the_nearest_spectators_Å": ["I2–F(l) 3.01", "I2–F(l) 3.03", "I2–F(l) 3.07"], "structure_Å": "I1 0.00 0.00 3.71; I2 -0.23 -4.51 0.02; Rh(s) -0.94 -5.49 -2.28; Rh(s) 0.64 -2.86 -2.02; Si(s) 2.34 -6.11 0.12; F(l) 2.78 -4.51 -0.07; F(l) 1.72 -6.23 1.58; F(l) -1.74 -1.83 -0.03"}}, "notes": ["In rev-vdW-DF2 the top's layer and slab, relaxed by themselves, lie 2.92 eV below the layer against which the reactant is taken, so no energy or rate is taken from the reactant's state.", "On the clean face's lowest proposed path DFT found no saddle, as it only falls towards the products, so there is no top to compare."], "notes_on_the_results": {"doubts": ["The top, with the layer, moves an atom of the slab by about 2.04 Å, so it doesn't simply lie on the face as that was cut."]}, "run_times": ["a search for a fragment's layers with the learned potential PET-MAD (128 atoms): 7,575 s on 16 vCPUs (AMD EPYC).", "anneals by molecular dynamics, and relaxations with a learned potential, and not DFT (124 atoms): 117 s on one shared H100.", "relaxations with a learned potential, and not DFT (124 atoms): 4 s on one shared H100.", "rev-vdW-DF2 relaxation of a slab in our DFT code, 3 runs (124 atoms): 152 to 350 s each on 16 vCPUs (AMD EPYC).", "rev-vdW-DF2 single point on a slab in our DFT code, with a search for lower electronic states, 7 runs (124 to 126 atoms): 40 to 2,239 s each on 16 vCPUs (AMD EPYC, Intel Xeon).", "a search for a fragment's poses with the learned potential PET-MAD (98 atoms): 148 s on 16 vCPUs (AMD EPYC).", "a search for a step's saddles with the learned potential PET-MAD, 3 runs (98 to 126 atoms): 911 to 5,909 s each on 16 vCPUs (AMD EPYC, Intel Xeon).", "a search for a fragment's poses among spectators with the learned potential PET-MAD (126 atoms): 1,543 s on 16 vCPUs (AMD EPYC).", "rev-vdW-DF2 search for a saddle and its ends in our DFT code, with the learned potential PET-MAD choosing the steps, 3 runs (126 atoms): 2,366 to 6,069 s each on 16 vCPUs (AMD EPYC, Intel Xeon).", "r²SCAN+rVV10 single point on a slab in our DFT code, with a search for lower electronic states, 4 runs (124 to 126 atoms): 224 to 1,649 s each on 16 vCPUs (AMD EPYC, Intel Xeon).", "optB88-vdW single point on a slab in our DFT code, with a search for lower electronic states, 4 runs (124 to 126 atoms): 48 to 452 s each on 16 vCPUs (AMD EPYC, Intel Xeon).", "RPBE single point on a slab in our DFT code, with a search for lower electronic states, 4 runs (124 to 126 atoms): 52 to 568 s each on 16 vCPUs (AMD EPYC, Intel Xeon).", "rev-vdW-DF2 relaxation of a held top in our DFT code, with the learned potential PET-MAD choosing the steps (126 atoms): 514 s on 16 vCPUs (AMD EPYC).", "rev-vdW-DF2 force constants of an adsorbate by finite differences in our DFT code, 2 runs (126 atoms): 292 to 769 s each on 16 vCPUs (AMD EPYC)."]}